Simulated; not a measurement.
{"formula": "Rb2SiH2F4", "space_group": "C2/m", "property": "elastic stiffness", "method": {"name": "r²SCAN, from the stresses under strains of about 1% with the atoms relaxed, at 0 K", "program": "dft", "known_error": "In our tests of r²SCAN on semiconductors and insulators without moments, the bulk modulus was typically 6% from the measured one (167 crystals), and the shear modulus 4%, mostly too high (57)."}, "notes": ["The constants are the independent ones, in Voigt's notation, with x along a and y in the plane of a and b.", "The first three moduli are a polycrystal's, as Hill's means of Reuss's and Voigt's bounds, and they give the sound speeds and the Debye temperature. The hydrostatic bulk modulus is a single crystal's, in the limit of zero pressure. The minimum conductivity is Cahill's estimate of what vibrations alone would carry in the same solid fully disordered, at high temperature, and isn't the crystal's.", "An elastically stable crystal can still have unstable vibrations.", "The remaining notes are on the crystal's structure and ground state.", "The gap in r²SCAN is typically 20 to 30% too narrow, by our tests."], "caution": "Some of these results are doubtful; see the notes after them.", "structure": {"cell": {"a": 9.933, "b": 5.711, "c": 4.707, "beta": 92.63}, "sites": [["Rb", "4i", 0.3418, 0, 0.2929], ["Si", "2a", 0, 0, 0], ["H", "4i", 0.1156, 0, 0.7993], ["F", "8j", 0.0828, 0.2187, 0.2024]], "relaxed_in": "r²SCAN", "starting_structure": "a calculated one from the Alexandria database"}, "values": {"bulk_modulus_GPa": 25.7, "shear_modulus_GPa": 12.3, "young_modulus_GPa": 31.8, "poisson_ratio": 0.29, "elastically_stable": true, "elastic_constants_GPa": {"C11": 56.7, "C12": 19.3, "C13": 14.8, "C22": 56.3, "C23": 16.2, "C33": 39.0, "C44": 16.0, "C55": 6.9, "C66": 16.8, "C15": 10.6, "C25": -1.2, "C35": 3.7, "C46": -4.3}, "density_g_per_cm3": 3.45, "hydrostatic_bulk_modulus_GPa": 23.3, "bulk_modulus_bounds_GPa": [23.3, 28.1], "shear_modulus_bounds_GPa": [9.9, 14.7], "universal_anisotropy_index": 2.7, "bulk_over_shear_modulus": 2.09, "young_moduli_along_x_y_z_GPa": [32.2, 40.9, 31.7], "linear_compressibilities_along_x_y_z_per_TPa": [17.5, 5.12, 20.4], "longitudinal_sound_speed_km_per_s": 3.49, "transverse_sound_speed_km_per_s": 1.89, "mean_sound_speed_km_per_s": 2.11, "debye_temperature_K": 255, "minimum_lattice_thermal_conductivity_W_per_m_K": 0.67}, "ground_state": {"method": "r²SCAN", "program": "dft", "energy_above_hull_meV_per_atom": 6, "magnetic_order": "none"}, "notes_on_the_results": {"notes": ["The crystal is so anisotropic that its polycrystal's shear modulus, and what follows from that, is only a rough guide."]}, "run_times": {"this_property": ["r²SCAN relaxation in a fixed cell for the elastic constants, 9 runs (9 atoms, 144 k-points): from 4 s (1 step) to 14 s (4 steps) on 16 vCPUs (Intel Xeon), summing to 83 s."]}}